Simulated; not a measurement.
{"reaction": "SbI3 + NH3 → SbI2(NH2) + HI", "what": "Exchange of I in antimony triiodide with NH3, in the gas", "ligands": {"NH2": "amido"}, "about": "Each species is calculated as one uncharged molecule in vacuum, in its lowest form found, whatever its form in a real solid, liquid or vapour. Molecules are chosen to fill series, and some have never been made.", "series": ["Exchange of I in MI3 with NH3, in the gas", "Exchange of X in SbX3 with NH3, in the gas", "Exchange of I in SbI3 with a co-reactant, in the gas"], "method": {"program": "Our DFT code, in Gaussian basis sets, with all electrons and scalar relativity (X2C).", "structures": "Shapes, conformers and spins were searched with the learned potential OrbMol-v2. The lowest few of each spin were then relaxed in PBE0-D3(BJ), which also gave the harmonic vibrations. That used x2c-TZVPPall on C and H, and the energies' basis on other atoms.", "energies": "Single points on those structures, each with a search for lower electronic states, in x2c-TZVPPall (quadruple zeta from K on) with added diffuse functions, and with no counterpoise correction. Open shells are unrestricted, and so is a singlet where that lowers it. Each species has the spin that is lowest in ωB97M-V, which is the main method. ωB97M(2) is a double hybrid.", "CCSD(T)": "On restricted Hartree–Fock orbitals, in x2c-TZVPPall, plus MP2's change on going to x2c-QZVPPall with added diffuse functions. Hf to Hg instead have cc-pwCVTZ-PP and cc-pwCVQZ-PP, with core potentials. The valence is correlated, with any shells just under it, and the rest is frozen. It isn't extrapolated to a complete basis.", "ωB97M-V in PySCF": "A repeat in a second code, PySCF, on the same structures, in def2-TZVPPD, which has core potentials beyond Kr and otherwise no relativity.", "thermal_terms": "An ideal gas at 1 bar, of rigid rotors with PBE0-D3(BJ)'s unscaled harmonic vibrations. The entropy of modes under about 100 cm⁻¹ is damped by Grimme's formula. Only one conformer counts, so entropies and free energies of floppy molecules are rough. All the methods share these terms, and the spin–orbit shift.", "charges_and_bond_orders": "Intrinsic charges and spin populations come from our DFT code's own form of intrinsic atomic orbitals, and bond orders are Wiberg–Mayer indices in similar orbitals.", "spin_orbit_coupling": "Its shift is that of self-consistent two-component PBE0, in a triple-zeta basis with spin–orbit core potentials on heavy atoms. A light degenerate radical has its first-order lowering instead, and a free F, Cl or Br atom has its hydride's shift plus that lowering (an atom's from our DFT code's built-in PBE atom)."}, "check_against_measurements": "This reaction counts as unchecked, as the check had too few cases like it. On 30 measured exchange enthalpies (nearly all the mean, per ligand, of replacing all of a centre's halides, methyls or hydrides with HF or water), ωB97M-V is off by a mean of 5 kJ/mol (11%), and passes the marks that were set beforehand.", "check_of_the_search": "Of 139 random reactions that were searched again, with 2.5 times the effort and other random starts, 0 of 263 species and 2 of 32 saddles came out over 4 kJ/mol lower. The largest fall in a barrier was 41 kJ/mol (13%). The reaction enthalpies moved by a mean of 0.1 kJ/mol (0.04%). That leaves out 1 whose repeat hadn't ended.", "products_less_reactants": {"enthalpy_at_298_K_kJ_per_mol": {"ωB97M-V": 84.9, "PBE0-D3(BJ)": 96.2, "r²SCAN-D4": 90.7, "ωB97M(2)": 88.5, "CCSD(T)": 87.6, "ωB97M-V in PySCF": 84.1}, "agreement": "The 6 values agree on its sign. They span 12 kJ/mol, or 14% of ωB97M-V's.", "its_parts_kJ_per_mol": {"ωB97M-V electronic energy": 94.7, "spin–orbit shift": 2.6, "PBE0-D3(BJ) zero-point energy": -11.4, "heating to 298 K": -1.0}, "PBE0-D3(BJ)_entropy_at_298_K_J_per_mol_K": 18, "ωB97M-V_Gibbs_energy_at_1_bar_kJ_per_mol": {"298 K": 80, "500 K": 74, "700 K": 68}, "D3(BJ)_dispersion's_part_of_PBE0's_value_kJ_per_mol": 2.6}, "barrier": {"path": "One step, in the reactant's spin, in which one molecule of the co-reactant binds to the centre, and passes a hydrogen to the leaving ligand's donor atom. No other mechanism was searched, and one may be faster. Any complex of the two reactants isn't calculated here. Where a Lewis acid meets a base such as NH3 or H2O, the barrier from their complex can be higher by 100 kJ/mol or more.", "search": "It's the lowest found in 16 tries with the learned potential OrbMol-v2, refined in ωB97M-V. It was followed downhill to both sides in ωB97M-V too.", "check_against_measurements": "This kind of step is unchecked, as the check had no such case. A check on 9 measured activation energies (of β-hydride elimination from alkyls of B, Al and Ga, and of the decay of SiH4, Si2H6 and GeH4) missed its marks, as only 5 gave a saddle in PBE0. With ωB97M-V added for such saddles, 9 of the same cases give one, and ωB97M-V is off by a mean of 10 kJ/mol (6.3%), and most on Si2H6, whose saddle lies under its products. Its changes between like molecules are 83% off, and too few are clear for a verdict.", "notes": ["PBE0-D3(BJ) gave no saddle here that could be followed down to both sides, so for this barrier the structures and vibrations of the saddle and the reactants are ωB97M-V's.", "In enthalpy the saddle lies below the separate products, so parting those takes more than this barrier."], "from_the_separate_reactants_to_the_saddle_without_tunnelling": {"enthalpy_at_298_K_kJ_per_mol": {"ωB97M-V": 71.1, "PBE0-D3(BJ)": 66.0, "r²SCAN-D4": 61.3, "ωB97M(2)": 72.0, "CCSD(T)": 69.8, "ωB97M-V in PySCF": 69.9}, "agreement": "The 6 values agree on its sign. They span 11 kJ/mol, or 15% of ωB97M-V's.", "its_parts_kJ_per_mol": {"ωB97M-V electronic energy": 81.3, "spin–orbit shift": 2.9, "ωB97M-V zero-point energy": -8.5, "heating to 298 K": -4.6}, "ωB97M-V_entropy_at_298_K_J_per_mol_K": -137, "ωB97M-V_Gibbs_energy_at_1_bar_kJ_per_mol": {"298 K": 112, "500 K": 141, "700 K": 169}, "D3(BJ)_dispersion's_part_of_PBE0's_value_kJ_per_mol": -9.5}, "saddle_in_ωB97M-V_with_PBE0's_charges_and_orders": {"imaginary_wavenumber_cm⁻¹": 281, "breaking": [{"bond": "N–H", "length_Å": 1.604, "order": 0.24}, {"bond": "Sb–I", "length_Å": 3.802, "order": 0.06}], "forming": [{"bond": "I–H", "length_Å": 1.724, "order": 0.73}, {"bond": "Sb–N", "length_Å": 2.065, "order": 0.8}], "moving_hydrogen's_intrinsic_charge_e": 0.13, "centre's_intrinsic_charge_e": 0.81, "atoms_Å": "Sb 0.000 0.000 0.000; I 1.110 -0.963 -2.293; I 2.254 0.315 1.436; I -1.869 -0.218 3.304; N -0.385 -1.837 0.861; H -1.103 -1.278 2.181; H -1.037 -2.393 0.317; H 0.459 -2.382 1.002"}}, "rates": {"method": "Transition-state theory for this one path, with no tunnelling or recrossing, for a free precursor molecule in 100 Pa of the co-reactant. It's capped where the step or its reverse would outrun the collisions of hard spheres 5 Å across. Where the two bind by over about 90 kJ/mol, most of the precursor can be held as their complex, and reacts more slowly than this. It's the forward rate alone, in the high-pressure limit, so a small molecule at a reactor's pressure can be far slower, and a surface far faster. The rates aren't checked against measurements, and an error of 10 kJ/mol changes one 8-fold at 300 °C. The methods share their entropies, whose error can be tenfold too, and isn't in the spread.", "200 °C": {"log10_of_the_rate_per_s": {"ωB97M-V": -5.1, "PBE0-D3(BJ)": -4.5, "r²SCAN-D4": -4.0, "ωB97M(2)": -5.2, "CCSD(T)": -5.0}, "spread_across_methods_in_powers_of_ten": 1.2, "in_ωB97M-V": {"set_by": "the saddle", "ΔH_kJ_per_mol": 72, "log10_of_the_prefactor_of_exp(−ΔH/RT)_per_s": 2.8}}, "300 °C": {"log10_of_the_rate_per_s": {"ωB97M-V": -3.7, "PBE0-D3(BJ)": -3.2, "r²SCAN-D4": -2.8, "ωB97M(2)": -3.8, "CCSD(T)": -3.6}, "spread_across_methods_in_powers_of_ten": 1.0, "in_ωB97M-V": {"set_by": "the saddle", "ΔH_kJ_per_mol": 73, "log10_of_the_prefactor_of_exp(−ΔH/RT)_per_s": 3.0}}, "400 °C": {"log10_of_the_rate_per_s": {"ωB97M-V": -2.6, "PBE0-D3(BJ)": -2.3, "r²SCAN-D4": -1.9, "ωB97M(2)": -2.7, "CCSD(T)": -2.5}, "spread_across_methods_in_powers_of_ten": 0.8, "in_ωB97M-V": {"set_by": "the saddle", "ΔH_kJ_per_mol": 74, "log10_of_the_prefactor_of_exp(−ΔH/RT)_per_s": 3.1}}}, "species": [{"species": "SbI3", "name": "antimony triiodide", "formula": "I3Sb", "spin": "singlet", "starts_relaxed": {"by the learned potential": 16, "by DFT, until clearly higher": 3}, "in_PBE0-D3(BJ)": {"bonds_to_the_centre": [{"ligand": "I", "count": 3, "distances_Å": {"Sb–I": 2.716}, "bond_order": 0.96, "relaxed_force_constant_N_per_m": 142, "ligand's_intrinsic_charge_e": -0.19}], "angles_degrees": {"I–Sb–I": [99]}, "centre's_charge_e": {"intrinsic": 0.58, "Bader": 0.99}, "dipole_moment_D": 1.47, "highest_filled_level_eV": -7.5, "orbital_gap_eV": 4.8, "zero_point_energy_kJ_per_mol": 4.7, "entropy_at_298_K_J_per_mol_K": 388, "strongest_harmonic_infrared_bands_[cm⁻¹,km/mol]": [[199, 66]], "atoms_Å": "Sb 0.000 0.000 0.000; I 2.210 -1.335 -0.842; I 1.096 2.445 0.441; I -0.116 -0.906 2.558"}}, {"species": "NH3", "name": "ammonia", "formula": "H3N", "smiles": "N", "spin": "singlet"}, {"species": "SbI2(NH2)", "name": "amidodiiodoantimony", "formula": "H2I2NSb", "spin": "singlet", "starts_relaxed": {"by the learned potential": 24, "by DFT, until clearly higher": 3}, "in_PBE0-D3(BJ)": {"bonds_to_the_centre": [{"ligand": "I", "count": 1, "distances_Å": {"Sb–I": 2.752}, "bond_order": 0.88, "relaxed_force_constant_N_per_m": 128, "ligand's_intrinsic_charge_e": -0.28}, {"ligand": "I", "count": 1, "distances_Å": {"Sb–I": 2.714}, "bond_order": 0.96, "relaxed_force_constant_N_per_m": 146, "ligand's_intrinsic_charge_e": -0.22}, {"ligand": "NH2", "count": 1, "distances_Å": {"Sb–N": 2.01}, "bond_order": 0.93, "relaxed_force_constant_N_per_m": 262, "ligand's_intrinsic_charge_e": -0.32}], "angles_degrees": {"I–Sb–I": [99], "I–Sb–N": [93, 102]}, "centre's_charge_e": {"intrinsic": 0.81, "Bader": 1.25}, "dipole_moment_D": 1.95, "highest_filled_level_eV": -7.39, "orbital_gap_eV": 5.11, "zero_point_energy_kJ_per_mol": 69.9, "entropy_at_298_K_J_per_mol_K": 391, "strongest_harmonic_infrared_bands_[cm⁻¹,km/mol]": [[191, 36], [207, 35], [539, 208], [655, 24], [1550, 32]], "atoms_Å": "Sb 0.000 0.000 0.000; I 1.113 -2.322 0.973; I 1.912 1.755 0.795; N -1.256 0.507 1.485; H -0.800 0.677 2.372; H -2.001 -0.165 1.624"}}, {"species": "HI", "name": "hydrogen iodide", "formula": "HI", "smiles": "I", "spin": "singlet"}], "run_times": ["search over shapes, conformers and spins, with the learned potential OrbMol-v2, 4 runs (2 to 6 atoms): 10 to 44 s each on 4 vCPUs (AMD EPYC).", "PBE0-D3(BJ) relaxations and vibrations, in our DFT code, 4 runs (2 to 6 atoms): 7 to 688 s each on 4 vCPUs (AMD EPYC).", "single points in four functionals, with PBE0's charges and bond orders, in our DFT code, 6 runs (2 to 6 atoms): 7 to 153 s each on 4 vCPUs (AMD EPYC).", "PBE0 single points without and with spin–orbit coupling, in our DFT code, 7 runs (2 to 8 atoms): 3 to 14 s each on 4 vCPUs (AMD EPYC).", "CCSD(T) in a triple-zeta basis, and MP2 in a quadruple-zeta one, in our DFT code, 4 runs (4 to 8 atoms): 35 to 111 s each on 16 vCPUs (AMD EPYC).", "CCSD(T) in a triple-zeta basis, and MP2 in a quadruple-zeta one, in our DFT code, 3 runs (2 to 4 atoms): 3 to 4 s each on 4 vCPUs (AMD EPYC).", "search for the saddle point, with the learned potential OrbMol-v2 (8 atoms): 74 s on 4 vCPUs (AMD EPYC).", "PBE0-D3(BJ) saddle search and vibrations, in our DFT code (8 atoms): 1,700 s on 8 vCPUs (AMD EPYC).", "ωB97M-V saddle search, relaxations and vibrations, in our DFT code (8 atoms): 1,100 s on 16 vCPUs (AMD EPYC).", "single points in four functionals, with PBE0's charges and bond orders, in our DFT code (8 atoms): 125 s on 8 vCPUs (AMD EPYC)."]}